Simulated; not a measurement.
{"formula": "Sm4Fe3B6", "space_group": "C2/m", "property": "Bader charges", "method": {"name": "r²SCAN, with Bader's analysis of the density", "program": "our DFT code", "known_error": "In our tests on ten compounds of lanthanides with 4f in the core, our DFT code's charge on the lanthanide was 0.03 to 0.08 e higher than VASP's, and no other element's differed by more."}, "notes": ["Sites are numbered by element in the order of the structure's list, and are given only where an element's atoms differ by 0.05 e or more.", "A Bader charge is not an oxidation state: in a salt it's usually smaller, and in an alloy it also counts how the atoms share the space.", "Our own script averages the atoms' charges, and gives any maximum of the density on a bond between two like atoms of a non-metal or metalloid to those atoms.", "Electrons between the atoms, as in an electride, count as an atom's unless the density has a maximum there.", "The remaining notes are on the crystal's structure and ground state.", "Sm is calculated as trivalent, with its 4f electrons held in the core, so their moment and levels are left out. Its PAW file is pslibrary's, regenerated with an added f projector that was set by agreement with VASP.", "r²SCAN puts the magnetic metals Cr, Fe and Co too low in energy beside many of their compounds, so one that has been made can seem unstable, most of all where that element is among its competing phases.", "r²SCAN can give a metal moments that are too large, or that the real one lacks, and can choose the wrong order."], "values": {"mean_charges_e": {"Sm": 1.17, "Fe": -0.38, "B": -0.59}, "charges_of_unlike_sites_e": {"Fe1": -0.97, "Fe2": -0.08}, "mean_basin_volumes_Å3": {"Sm": 19.8, "Fe": 18.6, "B": 8.7}}, "structure": {"cell": {"a": 9.33, "b": 5.377, "c": 7.767, "beta": 106.27}, "sites": [["Sm", "4i", 0.2298, 0, 0.7711], ["Sm", "4i", 0.4384, 0, 0.2301], ["Fe", "2a", 0, 0, 0], ["Fe", "4i", 0.126, 0, 0.3366], ["B", "4h", 0, 0.1675, 0.5], ["B", "8j", 0.1672, 0.3337, 0.5011]], "relaxed_in": "r²SCAN", "starting_structure": "a calculated one from the Materials Project"}, "ground_state": {"method": "r²SCAN", "program": "our DFT code", "energy_above_hull_meV_per_atom": 79, "magnetic_order_without_4f_moments": "antiferromagnetic"}, "notes_on_the_results": {"notes": ["The remaining notes are on the crystal's structure and ground state.", "The crystal's relaxation began in space group R-3m with 13 atoms in the primitive cell, and didn't keep that symmetry."]}, "run_times": {"this_property": ["Our DFT code, r²SCAN single point with Bader charges (26 atoms, 240 k-points, spin-polarised): 66 s on 16 vCPUs (AMD EPYC)."]}}